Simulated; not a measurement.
{"formula": "LaPd3Bi3", "space_group": "P6_3/m", "property": "electric field gradients and quadrupole couplings", "method": {"name": "r²SCAN+rVV10", "program": "our DFT code", "known_error": "In our tests on 74 crystals, 83 quadrupole couplings of various elements lay typically 10% from the measured ones, and within 25% four times in five, though small ones can be far off."}, "notes": ["The gradients are for atoms at rest. Vzz is the tensor's principal value of largest size. A coupling is the size of eQVzz/h, for the isotope's tabulated quadrupole moment Q (Stone, IAEA, INDC(NDS)-0833, 2021, and for Bi arXiv:2503.19488). The gradients are calculated with harder PAW data than usual, which can change the gradients at elements other than Bi by about a tenth.", "Spin–orbit coupling is left out, which can move the gradients at and beside Bi. In our tests it moved some heavy elements' by next to nothing, and Bi's in Bi₂Se₃ by over half.", "The gradient at Pd is what is left of large parts that cancel. In our repeats of gradients over 0.3 × 10²¹ V/m² that passed our other checks, our DFT code's and VASP's sizes differed by over a quarter at 3 of 36 sites of Pd and 12 of 55 of Pt."], "caution": "Some of these results are doubtful; see the notes after them.", "values": {"sites": {"La": {"Vzz_1e21_V_per_m2": -3.54, "asymmetry": 0.0, "isotope": "139La", "quadrupole_coupling_size_MHz": 17.6, "highest_NQR_line_MHz": 3.78}, "Pd": {"Vzz_1e21_V_per_m2": 8.97, "asymmetry": 0.3, "isotope": "105Pd", "quadrupole_coupling_size_MHz": 143, "highest_NQR_line_MHz": 42.2}, "Bi": {"Vzz_1e21_V_per_m2": 42.6, "asymmetry": 0.94, "Vzz_axis": "along c", "isotope": "209Bi", "quadrupole_coupling_size_MHz": 434, "highest_NQR_line_MHz": 66.9}}}, "structure": {"cell": {"a": 9.104, "c": 4.746}, "sites": [["La", "2c", "1/3", "2/3", 0.25], ["Pd", "6h", 0.4658, 0.0721, 0.25], ["Bi", "6h", 0.291, 0.2529, 0.25]], "relaxed_in": "r²SCAN+rVV10", "starting_structure": "a calculated one from the Alexandria database"}, "ground_state": {"method": "r²SCAN+rVV10", "program": "our DFT code", "energy_above_hull_meV_per_atom": 82, "magnetic_order": "none"}, "notes_on_the_results": {"notes": ["By Löwdin's projections, Bi's p orbital along the axis of Vzz holds 0.96 electrons, and the two across it 1.13 each on average. These counts move charge from anions to cations, so they compare only between sites with like neighbours, and to about 0.03 electron. In our tests an imbalance of under 0.2 electron followed the gradient poorly.", "At La and Pd, a coarser mesh of k-points may change the gradient by up to a quarter, or by 0.04 × 10²¹ V/m² where it is small.", "Where the asymmetry is near 1, Vzz's sign and axis say little."]}, "run_times": {"this_property": ["Our DFT code, r²SCAN+rVV10 single point with electric field gradients, 2 runs (14 atoms, 800 eV cutoff): 64 s (396 k-points) and 86 s (686 k-points) on 16 vCPUs (Intel Xeon).", "Our DFT code, r²SCAN+rVV10 single point (14 atoms, 396 k-points): 22 s on 16 vCPUs (Intel Xeon).", "Together these used 46 vCPU-minutes."]}}